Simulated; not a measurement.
{"material": "amorphous SiO₂/largely crystalline HfO₂ with an oxide layer of 75% P and 25% Ga", "family": "dipole layers between amorphous silica and largely crystalline hafnia", "design": {"dopant": "P", "codopant": "Ga", "share": 25}, "added_cations_1e14_per_cm2": {"Ga": 1.81, "P": 5.44}, "method": "Learned potentials made this structure. NEP89 quenched the two films, and PET-MAD relaxed them, and then, with every mass set to 25 u, melted the middle of the stack at 5000 K, held it at 3200 K for 4.5 ps, cooled it to 1400 K in 9 ps and then to 100 K, and relaxed it. r²SCAN at 500 eV (PAW, Γ point, dipole correction) then relaxed it for up to 12 steps, towards 0.12 eV/Å. Atoms tagged 0 stayed where the potentials put them, and those tagged 2 moved as one body. The undoped stacks' and crystalline oxides' values were calculated beforehand in the DFT code, with the same PAW files. A threshold shift is the vacuum step of a blank, which is the same stack with a layer of HfO₂, less this stack's. In trials with P alone, no chain of bonds joined the silica to the hafnia in 3 of 16 cells. The shift of such a cell is that of two separate faces with the oxide between them, and not of a bonded gate stack.", "check_against_measurements": "This method missed its check: for six elements, differences between mean shifts were 0.32 V off, where 0.25 was allowed and predicting no change gives 0.44. That supports a large change's direction, and not its size. The other quantities are unchecked. No measured shift was compared for Ga. No measured shift was compared for P.", "limits": "There is no silicon channel, gate metal or fixed charge, and the layer was put at the interface by hand. The potentials have no explicit long-range electrostatics. PET-MAD's energies favour large dipoles more than r²SCAN's do, so it probably exaggerates differences between layers. The slab's free faces can set its gap. The melt's height is fixed by an assumed volume for each oxide, which the added thickness mostly repeats.", "note": "This is one small glass. Its step scatters from glass to glass by 0.6 to 1.2 V, depending on the layer, so only the mean of many is a prediction. A state's shares are as the DFT code divides it among the atoms, and another division would give other shares.", "zero_of_the_shifts": "The blank only adds HfO₂ to HfO₂, which should shift nothing, yet its vacuum step lies 0.26 ± 0.05 V from that of the stack with no layer, for an unknown cause. So the zero of these shifts is unsure by about that much, and those from the blank were mostly more negative than the measured ones.", "threshold_shift_of_all_cells_V": {"mean": -0.287, "standard_error": 0.1, "cells": 124, "mean_from_the_stack_with_no_layer": -0.021}, "r2SCAN": {"vacuum_step_hafnia_less_silica_eV": -1.506, "slab_gap_eV": 3.828, "highest_filled_state_shares": {"O": 0.94, "Si": 0.01, "Hf": 0.0, "P": 0.04, "Ga": 0.0}, "lowest_empty_state_shares": {"O": 0.45, "Si": 0.0, "Hf": 0.55, "P": 0.0, "Ga": 0.0}, "threshold_shift_V": 0.078, "largest_force_left_eV_per_angstrom": 0.5, "dopants": {"Ga": {"effective_coordination_number": 3.9, "oxygen_bond_angstrom": 1.842, "share_of_its_oxygens_on_Si": 0.25, "share_of_its_oxygens_on_Hf": 0.38}, "P": {"effective_coordination_number": 3.9, "oxygen_bond_angstrom": 1.532, "share_of_its_oxygens_on_Si": 0.05, "share_of_its_oxygens_on_Hf": 0.68}}, "Si_O_Si_bridges": 46, "oxygens_on_one_Si": 4, "O_O_bonds": 0}, "structure_from_the_learned_potentials": {"cell_angstrom": [10.5, 10.5, 30.0], "elements": "O Si Si Si O O O Si O O O Si Si O Si O Si Si Si O Si O O Si O O O Si Si O O O O O Si O O Si O O Si O O O O Si O O Si O O O O Si O Si O O O Si Si O O Si O O O O O O O O O O O O O O O Hf O O O Hf O O O Hf O O Hf O Hf O O O O Hf O O O Hf O O Hf O O Hf Hf Hf O O O Hf O Hf O O O O O Hf Hf Hf Hf O O O Hf Hf O O Hf O O O Hf Hf Hf O Hf O O O O O P O O O O O P O O P Ga P P O Ga O O P O O O O O O", "tags": "00111100000110111001000110100110001110100111110011010100111110001101111012212111111212121221211121122221122121122121221212122111122212221121222111111111111111111111111111", "positions_angstrom": [[3.377, 3.662, 5.916], [4.443, 4.417, 6.9], [7.06, 6.467, 9.068], [3.218, 1.453, 13.641], [7.343, 6.845, 12.172], [1.926, 6.713, 11.989], [4.053, 10.207, 8.365], [3.452, 9.07, 7.362], [10.32, 10.194, 5.73], [0.429, 7.787, 7.013], [9.6, 4.135, 7.228], [4.778, 9.423, 12.7], [4.877, 0.228, 9.7], [0.727, 4.237, 5.272], [4.594, 4.09, 12.663], [4.35, 1.742, 9.817], [0.752, 7.652, 11.402], [1.226, 7.245, 8.362], [0.24, 4.218, 8.346], [3.636, 5.264, 13.245], [5.361, 7.169, 6.844], [0.87, 9.965, 8.185], [9.397, 2.346, 5.239], [8.271, 7.857, 11.277], [0.736, 1.072, 10.148], [4.699, 8.564, 6.458], [8.323, 1.677, 10.79], [9.644, 3.925, 5.641], [10.428, 0.563, 8.86], [4.202, 7.908, 12.561], [9.076, 10.281, 9.243], [4.219, 6.012, 6.777], [7.773, 5.666, 7.872], [6.551, 6.678, 5.852], [1.283, 2.168, 11.216], [4.426, 3.987, 11.074], [9.974, 3.633, 9.629], [0.819, 9.331, 6.685], [4.278, 2.678, 13.43], [2.749, 7.837, 8.2], [1.814, 3.294, 6.119], [8.111, 7.485, 9.708], [2.149, 1.555, 12.439], [3.755, 10.39, 13.615], [6.105, 4.63, 12.849], [3.144, 6.816, 13.079], [6.019, 4.172, 6.508], [0.948, 5.666, 8.458], [7.911, 0.178, 10.272], [6.488, 0.226, 9.493], [9.992, 1.498, 7.606], [9.727, 7.27, 11.592], [1.41, 1.772, 5.709], [3.755, 3.231, 9.825], [2.364, 9.515, 6.234], [7.235, 5.285, 6.362], [6.156, 9.413, 13.51], [2.19, 3.174, 10.31], [0.899, 7.878, 9.832], [9.184, 3.07, 10.952], [7.044, 5.294, 11.705], [4.112, 3.984, 8.425], [5.928, 7.349, 8.372], [10.37, 1.303, 6.025], [6.403, 5.536, 10.212], [10.458, 2.776, 11.922], [1.483, 3.366, 7.717], [7.939, 9.456, 11.368], [4.692, 10.005, 11.166], [8.131, 4.167, 11.37], [2.79, 7.192, 14.619], [8.346, 4.826, 5.246], [4.198, 9.1, 16.407], [3.411, 5.422, 22.944], [10.41, 0.171, 22.94], [3.63, 2.312, 19.09], [6.91, 7.949, 22.753], [5.7, 4.197, 20.69], [6.865, 4.2, 16.788], [1.616, 5.166, 18.77], [5.198, 6.802, 21.107], [1.472, 1.218, 20.625], [6.742, 10.043, 17.849], [10.411, 3.948, 24.329], [4.552, 9.388, 19.515], [8.659, 2.654, 24.7], [8.666, 6.791, 21.034], [1.66, 1.284, 23.223], [1.234, 8.735, 17.166], [5.159, 7.906, 24.709], [3.411, 3.946, 24.326], [8.979, 5.132, 18.349], [5.162, 1.284, 23.223], [3.392, 4.442, 16.337], [3.108, 4.942, 19.966], [5.134, 1.57, 21.094], [3.409, 2.695, 22.74], [7.875, 6.078, 16.862], [2.492, 0.512, 17.647], [1.664, 5.094, 24.76], [3.41, 0.168, 22.937], [8.66, 6.54, 23.24], [1.66, 2.654, 24.694], [5.123, 2.345, 16.692], [3.081, 2.628, 17.052], [8.661, 10.351, 24.757], [10.411, 5.424, 22.948], [3.414, 7.651, 20.399], [10.409, 9.204, 24.336], [10.075, 0.911, 19.858], [1.678, 6.777, 21.133], [5.16, 2.653, 24.695], [10.403, 2.699, 22.742], [2.48, 9.868, 15.966], [5.161, 5.093, 24.759], [5.305, 8.362, 17.856], [10.401, 7.951, 22.754], [8.658, 7.908, 24.715], [8.184, 4.21, 20.494], [6.909, 2.697, 22.741], [6.776, 7.601, 16.047], [8.66, 1.287, 23.226], [6.901, 2.456, 20.644], [5.162, 6.536, 23.237], [6.912, 3.946, 24.328], [9.76, 9.53, 20.187], [3.81, 7.146, 18.518], [8.546, 1.355, 21.064], [3.035, 0.277, 19.579], [3.41, 9.202, 24.332], [6.912, 5.422, 22.945], [1.662, 10.349, 24.754], [10.427, 7.836, 20.712], [5.159, 10.349, 24.755], [1.658, 7.908, 24.707], [8.662, 5.095, 24.761], [6.873, 6.001, 20.427], [3.911, 3.362, 20.755], [6.91, 9.202, 24.335], [2.678, 1.436, 15.215], [1.66, 6.537, 23.237], [6.911, 0.169, 22.94], [3.408, 7.947, 22.752], [6.708, 6.758, 18.59], [1.478, 3.47, 17.893], [0.939, 4.82, 14.67], [9.36, 4.157, 19.46], [9.469, 7.548, 16.971], [2.037, 9.14, 20.169], [0.166, 4.639, 20.086], [0.733, 9.585, 14.809], [6.573, 2.574, 18.697], [10.155, 5.565, 14.281], [8.204, 10.1, 15.803], [1.247, 6.249, 16.906], [7.911, 0.231, 17.147], [2.387, 5.625, 15.48], [6.481, 2.781, 17.187], [10.482, 8.651, 13.887], [9.475, 2.732, 18.988], [7.338, 8.851, 14.753], [9.097, 5.5, 15.406], [9.153, 0.379, 18.003], [0.416, 7.495, 17.386], [0.19, 7.157, 14.351], [0.743, 8.907, 12.522], [7.531, 1.74, 16.639], [0.454, 7.071, 18.881], [9.612, 5.204, 12.989], [8.981, 8.814, 13.757]]}, "structure_after_r2SCAN": {"cell_angstrom": [10.5, 10.5, 30.0], "elements": "O Si Si Si O O O Si O O O Si Si O Si O Si Si Si O Si O O Si O O O Si Si O O O O O Si O O Si O O Si O O O O Si O O Si O O O O Si O Si O O O Si Si O O Si O O O O O O O O O O O O O O O Hf O O O Hf O O O Hf O O Hf O Hf O O O O Hf O O O Hf O O Hf O O Hf Hf Hf O O O Hf O Hf O O O O O Hf Hf Hf Hf O O O Hf Hf O O Hf O O O Hf Hf Hf O Hf O O O O O P O O O O O P O O P Ga P P O Ga O O P O O O O O O", "tags": "00111100000110111001000110100110001110100111110011010100111110001101111012212111111212121221211121122221122121122121221212122111122212221121222111111111111111111111111111", "positions_angstrom": [[3.377, 3.662, 5.916], [4.443, 4.417, 6.9], [7.089, 6.499, 9.055], [3.251, 1.696, 13.594], [7.35, 6.972, 12.158], [1.945, 7.055, 11.945], [4.053, 10.207, 8.365], [3.452, 9.07, 7.362], [10.32, 10.194, 5.73], [0.429, 7.787, 7.013], [9.6, 4.135, 7.228], [4.803, 9.64, 12.733], [4.836, 0.312, 9.682], [0.727, 4.237, 5.272], [4.591, 4.282, 12.582], [4.186, 1.768, 9.795], [0.721, 7.909, 11.37], [1.226, 7.245, 8.362], [0.24, 4.218, 8.346], [3.584, 5.461, 12.994], [5.361, 7.169, 6.844], [0.87, 9.965, 8.185], [9.397, 2.346, 5.239], [8.218, 8.001, 11.234], [0.763, 1.139, 10.112], [4.699, 8.564, 6.458], [8.253, 1.798, 10.784], [9.644, 3.925, 5.641], [10.428, 0.563, 8.86], [4.297, 8.108, 12.588], [9.062, 10.349, 9.302], [4.219, 6.012, 6.777], [7.773, 5.666, 7.872], [6.551, 6.678, 5.852], [1.267, 2.254, 11.189], [4.495, 4.043, 11.001], [9.928, 3.705, 9.637], [0.819, 9.331, 6.685], [4.334, 2.862, 13.338], [2.749, 7.837, 8.2], [1.814, 3.294, 6.119], [8.124, 7.546, 9.683], [2.166, 1.706, 12.414], [3.763, 10.618, 13.646], [6.082, 4.816, 12.851], [3.176, 7.028, 13.013], [6.019, 4.172, 6.508], [0.948, 5.666, 8.458], [7.846, 0.308, 10.248], [6.443, 0.39, 9.436], [9.992, 1.498, 7.606], [9.695, 7.581, 11.65], [1.41, 1.772, 5.709], [3.715, 3.294, 9.826], [2.364, 9.515, 6.234], [7.235, 5.285, 6.362], [6.177, 9.74, 13.549], [2.152, 3.32, 10.324], [0.812, 7.93, 9.78], [9.157, 3.159, 10.975], [7.078, 5.411, 11.731], [4.112, 3.984, 8.425], [5.928, 7.349, 8.372], [10.37, 1.303, 6.025], [6.491, 5.562, 10.216], [10.432, 2.808, 11.912], [1.483, 3.366, 7.717], [7.776, 9.566, 11.315], [4.706, 10.166, 11.184], [8.208, 4.286, 11.551], [2.81, 7.402, 14.532], [8.346, 4.826, 5.246], [4.175, 9.54, 16.507], [3.831, 6.195, 23.051], [10.83, 0.944, 23.048], [3.907, 2.797, 19.202], [7.33, 8.722, 22.86], [6.076, 4.913, 20.751], [7.044, 4.815, 16.898], [2.151, 6.165, 19.056], [5.589, 7.567, 21.215], [1.6, 1.864, 20.415], [6.737, 10.646, 17.755], [10.831, 4.721, 24.436], [4.697, 10.008, 19.48], [9.079, 3.427, 24.808], [9.037, 7.522, 21.142], [2.08, 2.058, 23.33], [1.236, 9.478, 17.238], [5.58, 8.68, 24.816], [3.831, 4.719, 24.433], [9.318, 5.778, 18.195], [5.582, 2.056, 23.33], [3.434, 4.677, 15.749], [3.456, 5.508, 20.312], [5.634, 2.285, 21.238], [3.829, 3.468, 22.847], [8.026, 6.691, 16.892], [2.529, 1.185, 17.573], [2.084, 5.867, 24.867], [3.83, 0.941, 23.044], [9.08, 7.313, 23.348], [2.08, 3.427, 24.801], [5.261, 3.047, 16.89], [3.252, 3.225, 17.022], [9.081, 11.124, 24.864], [10.831, 6.197, 23.055], [3.786, 8.465, 20.626], [10.83, 9.976, 24.443], [10.234, 1.583, 19.758], [2.064, 7.451, 21.159], [5.581, 3.426, 24.802], [10.823, 3.472, 22.849], [2.523, 10.384, 15.923], [5.581, 5.866, 24.866], [5.445, 8.923, 17.855], [10.822, 8.724, 22.861], [9.078, 8.681, 24.822], [8.558, 4.951, 20.378], [7.329, 3.47, 22.848], [6.844, 8.229, 16.167], [9.08, 2.06, 23.333], [7.314, 3.234, 20.74], [5.583, 7.308, 23.344], [7.332, 4.719, 24.436], [9.942, 10.22, 20.229], [3.866, 7.65, 18.757], [8.968, 2.15, 21.153], [3.116, 0.919, 19.448], [3.831, 9.975, 24.439], [7.333, 6.195, 23.052], [2.082, 11.122, 24.861], [10.802, 8.637, 20.8], [5.58, 11.122, 24.862], [2.078, 8.68, 24.814], [9.082, 5.868, 24.868], [7.243, 6.724, 20.522], [4.316, 3.917, 20.808], [7.331, 9.974, 24.442], [2.748, 1.832, 15.158], [2.081, 7.31, 23.344], [7.332, 0.942, 23.048], [3.828, 8.72, 22.859], [6.923, 7.379, 18.66], [2.164, 4.509, 18.019], [0.596, 5.311, 15.17], [9.755, 4.883, 19.351], [9.692, 8.035, 16.886], [2.244, 9.818, 20.387], [0.495, 5.405, 20.033], [0.887, 9.946, 14.704], [6.911, 3.14, 18.776], [10.07, 6.034, 14.287], [8.285, 10.668, 15.782], [1.612, 7.009, 17.021], [7.942, 0.828, 17.1], [2.264, 5.989, 15.527], [6.676, 3.397, 17.293], [10.548, 9.061, 13.802], [9.888, 3.448, 18.887], [7.442, 9.365, 14.769], [8.762, 6.214, 15.098], [9.125, 0.999, 18.022], [0.597, 8.12, 17.434], [0.214, 7.569, 14.26], [0.739, 9.259, 12.393], [7.577, 2.327, 16.57], [0.6, 7.808, 18.95], [9.914, 5.462, 12.97], [9.057, 9.317, 13.756]]}, "run_times": ["melt and quench of 2 cells with the learned potential PET-MAD, 64 runs (170 atoms): 2,056 to 5,456 s each on 4 vCPUs (AMD EPYC, Intel Xeon).", "r²SCAN relaxation, 127 runs (170 atoms): 117 to 1,226 s each on 16 vCPUs (AMD EPYC, Intel Xeon).", "HSE06 single point, 4 runs (170 atoms): 515 to 1,251 s each on 16 vCPUs (AMD EPYC, Intel Xeon)."]}